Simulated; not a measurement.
{"formula": "EuPt4In", "space_group": "F-43m", "property": "optical response and colour of a metal", "method": {"name": "r²SCAN", "program": "dft", "known_error": "In our tests on 21 metals, its reflectance near 633 nm missed the measured one by 4 percentage points in the median, but by 19 to 28 in copper, TiN and AuAl₂, and in an earlier test by 38 in VN."}, "notes": ["The spectrum is that of independent particles, without local fields or spin–orbit coupling. The free electrons' damping isn't calculated, but taken as 0.1 eV. The transitions between bands are smeared by 0.1 eV, and their lifetimes, which would smooth peaks and dips, are left out.", "A reflectance is a flat surface's at normal incidence, and the colour is that of its mirror reflection in daylight. They and ε are means over polarisations. The film is free-standing and has that mean ε, and the sunlight is AM1.5G. The sphere is far smaller than the wavelength, and a value for a range is a mean over photon energy. The dip is the lowest clear local minimum from 390 to 750 nm, and its place is only rough.", "These are the figures of the magnetic order that is given, and can change much with that order. The plasma energy and colour can be far off if the moments are false. r²SCAN misplaces the f levels of Eu, so the transitions from or to them are unreliable.", "The lowest plasmon is taken as the first energy at which ε₁ rises through zero with an ε₂ under 2, or under 5 if that zero is sharp. The strongest peak of energy loss can lie far higher. Over 8 eV ε₁ often grazes zero, so the plasmon can be many eV wide, and another zero could have counted. Its energy hasn't been tested against measurement.", "The remaining notes are on the crystal's structure and ground state.", "r²SCAN puts Eu's filled 4f levels too high, which narrows the gap of a compound of divalent Eu or closes it, and its volume can be 5% too small. It also binds trivalent Eu too weakly, by about 0.6 eV for each Eu atom beyond its usual error, in our test against measurement.", "r²SCAN can choose the wrong magnetic order in a metal."], "caution": "The crystal's structure or ground state is in some doubt; see the notes after the results.", "structure": {"cell": {"a": 7.64}, "sites": [["Eu", "4a", 0, 0, 0], ["Pt", "16e", 0.6244, 0.6244, 0.6244], ["In", "4c", 0.25, 0.25, 0.25]], "relaxed_in": "r²SCAN", "starting_structure": "a calculated one from the Materials Project"}, "values": {"unscreened_plasma_energy_of_free_electrons_eV": 3.51, "lowest_plasmon_eV": 12.57, "interband_onset_eV": null, "reflectance_percent": {"450 nm": 60, "550 nm": 58, "633 nm": 54, "650 nm": 54}, "permittivity_at_633_nm": {"ε1": 6.3, "ε2": 25}, "dip_in_reflectance": {"wavelength_nm": 740, "reflectance_percent": 50}, "interband_ε2": {"0.5 eV": 63, "0.75 eV": 61, "1 eV": 40, "1.25 eV": 27, "1.5 eV": 22, "2 eV": 26, "3 eV": 14, "5 eV": 8.4}, "colour_CIELAB": {"L*": 80, "a*": 0, "b*": -2, "C*": 2}, "sunlight_absorbed_by_an_opaque_piece_percent": 41, "daylight_through_a_10_nm_film_percent": 17, "absorption_of_a_small_sphere_in_water_um2_per_um3": {"400 to 700 nm": 13, "700 to 1350 nm": 5.2}, "mean_interband_ε2_from_800_to_2500_nm": 42}, "ground_state": {"method": "r²SCAN", "program": "dft", "energy_above_hull_meV_per_atom": 13, "magnetic_order": "ferromagnetic"}, "notes_on_the_results": {"notes": ["The mean ε₁ first rises through zero at 0.45 eV, but with an ε₂ of 73 that is too damped to count as a plasmon. The lowest zero that is sharp, or has little loss, is the plasmon at 12.57 eV.", "Up to 8 eV, the mean ε₂ of the transitions between bands has local peaks of 62 at 0.6 eV and 27 at 2.1 eV. It is already over 1 at 0.3 eV, the lowest energy that is looked at, so no onset is given. A clear window, in which it stays under 1 just above the plasmon, is looked for only where the plasmon lies under 5 eV.", "Between 0.5 and 5 eV, a small sphere of it in water absorbs with its most prominent peak at 1.59 eV, where its cross-section for each volume is 7.5 μm² per μm³ and ε is 3.5 + 20i. By 5 eV that cross-section has risen further, to 58. The sphere's plasmon needs ε₁ near −3.5 and a small ε₂.", "The remaining notes are on the crystal's structure and ground state.", "Spin–orbit coupling takes the ground state's density of states at the Fermi level from 0.58 to 0.85 per eV per atom. So large a change may come from a sharp peak, and is then unreliable."]}, "run_times": {"this_property": ["r²SCAN single point with independent-particle optics (6 atoms, 1,024 k-points, 66 empty bands, spin-polarised): 9.9 min on 4 vCPUs (AMD EPYC)."]}}